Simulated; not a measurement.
{"formula": "Hf4SnC2Sb", "space_group": "P-6m2", "property": "Mössbauer parameters", "of": {"nucleus": "121Sb"}, "method": {"name": "r²SCAN", "program": "dft", "known_error": "In our tests its isomer shifts missed 16 measured ones by 0.5 mm/s on average, and its quadrupole couplings missed 83 measured ones of various elements, three of them Sb's, by 10% in the median."}, "notes": ["The parameters are for atoms at rest. Velocities are for the γ ray of 37.13 keV. The coupling is eQVzz, for the ground level's tabulated quadrupole moment Q of −543 mb (Stone, IAEA, INDC(NDS)-0833, 2021).", "The isomer shift is against InSb, from the density at the nucleus by a straight line that is fitted to the measured shifts of 16 sites. In our tests that line put InSb itself at +0.47 mm/s, and not at zero. How well it ranks similar crystals hasn't been tested.", "Spin–orbit coupling is left out, which can move the gradients at and beside Hf, Sn and Sb. In our tests it moved some heavy elements' by next to nothing, and Bi's in Bi₂Se₃ by over half."], "structure": {"cell": {"a": 3.374, "c": 14.067}, "sites": [["Hf", "2g", 0, 0, 0.3398], ["Hf", "2h", "1/3", "2/3", 0.168], ["Sn", "1a", 0, 0, 0], ["C", "2i", "2/3", "1/3", 0.2537], ["Sb", "1d", "1/3", "2/3", 0.5]], "relaxed_in": "r²SCAN", "starting_structure": "a calculated one from the Open Quantum Materials Database"}, "values": {"sites": {"Sb": {"isomer_shift_mm_per_s": 0.56, "quadrupole_coupling_mm_per_s": 6.98, "Vzz_1e21_V_per_m2": -15.9, "asymmetry": 0, "Vzz_axis": "along c"}}}, "ground_state": {"method": "r²SCAN", "program": "dft", "energy_above_hull_meV_per_atom": 41, "magnetic_order": "none"}, "notes_on_the_results": {"notes": ["By Löwdin's projections, Sb's valence shell holds 1.54 s and 3.56 p electrons, of which the p orbital along the axis of Vzz holds 1.31 electrons, and the two across it 1.13 each on average. These counts move charge from anions to cations, so they compare only between sites with like neighbours, and to about 0.03 electron. In our tests an imbalance of under 0.2 electron followed the gradient poorly. In a few test crystals an s electron was worth about −19 mm/s of shift, and a p electron +1."]}, "run_times": {"this_property": ["r²SCAN single point with electric field gradients (8 atoms, 3,456 k-points): 23 s on 16 vCPUs (AMD EPYC).", "r²SCAN single point with electric field gradients (8 atoms, 1,805 k-points): 45 s on 4 vCPUs (AMD EPYC).", "r²SCAN single point (8 atoms, 900 k-points): 43 s on 4 vCPUs (AMD EPYC).", "Together these used 12 vCPU-minutes."]}}